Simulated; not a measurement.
{"formula": "CaAlSn2", "space_group": "I4/mmm", "property": "plasma frequency and Fermi velocity", "method": {"name": "r²SCAN", "program": "The DFT code and BoltzTraP2 26.3.1", "known_error": "In our tests on 28 metals, its plasma frequencies missed the measured ones by 13% in the median and were mostly too high, most of all in the magnets Fe and FeSn, at 1.7 and 2.6 times the measured."}, "notes": ["BoltzTraP2 interpolated the bands from 244 irreducible k-points. The sums over the Fermi surface are at 300 K, without spin–orbit coupling. The plasma frequency is Drude's, unscreened. All electrons are taken to have one mean free path λ, which isn't calculated. Correlations that make electrons heavier are left out."], "values": {"plasma_frequency_eV": 4.5, "rms_fermi_velocity_1e5_m_per_s": 8.18, "resistivity_times_mean_free_path_1e-16_ohm_m2": 22.1, "lowest_plasma_frequency_eV": 1.65, "highest_plasma_frequency_eV": 5.39, "resistivity_times_mean_free_path_along_best_axis_1e-16_ohm_m2": 15.7, "resistivity_times_mean_free_path_along_worst_axis_1e-16_ohm_m2": 119}, "structure": {"cell": {"a": 4.297, "c": 22.77}, "sites": [["Ca", "4e", 0, 0, 0.1168], ["Al", "4d", 0, 0.5, 0.25], ["Sn", "4c", 0, 0.5, 0], ["Sn", "4e", 0, 0, 0.3298]], "relaxed_in": "r²SCAN", "starting_structure": "a calculated one from the Alexandria database"}, "ground_state": {"method": "r²SCAN", "program": "dft", "energy_above_hull_meV_per_atom": 103, "magnetic_order": "none"}, "notes_on_the_results": {"notes": ["The plasma frequency is 5.39 eV in the ab plane and 1.65 along c, with a root mean square of 4.50. On their own k-mesh, these sums have 0.30 states per eV and atom at the Fermi level.", "The resistivity times λ is 15.7 × 10⁻¹⁶ Ω m² in the ab plane and 119 along c, with a harmonic mean of 22.1."]}, "run_times": {"this_property": ["r²SCAN single point with band energies, 2 runs (8 atoms, 243 k-points): 13 s (bands at 51 k-points) and 14 s (bands at 108 k-points) on 4 vCPUs (AMD EPYC).", "r²SCAN single point with band energies, 3 runs (8 atoms, 243 k-points): from 9 s (bands at 244 k-points) to 11 s (bands at 320 k-points) on 16 vCPUs (AMD EPYC), summing to 29 s.", "BoltzTraP2, band interpolation and Boltzmann transport, 3 runs (8 atoms): from 7 s (6 bands, 51 irreducible k-points) to 9 s (6 bands, 244 irreducible k-points) on 4 vCPUs (AMD EPYC), summing to 24 s.", "Together these used 11 vCPU-minutes."]}}